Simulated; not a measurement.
{"formula": "Na2LiIrH6", "space_group": "P-3m1", "property": "Mössbauer parameters", "of": {"nucleus": "193Ir"}, "method": {"name": "r²SCAN", "program": "dft", "known_error": "These runs use's own PAW data, which differ from the ground state's."}, "notes": ["Spin–orbit coupling is left out, which can move the gradients at and beside Ir. In our tests it moved some heavy elements' by next to nothing, and Bi's in Bi₂Se₃ by over half.", "The line was fitted to shifts from −2.26 to +0.26 mm/s, so one outside that range may be further off.", "The remaining notes are on the crystal's structure and ground state.", "The gap in r²SCAN is typically 20 to 30% too narrow, by our tests.", "With spin–orbit coupling a gap in r²SCAN is usually too narrow, so it needn't be nearer the real one than the gap without."], "values": {"sites": {"Ir": {"isomer_shift_mm_per_s": 0.29, "quadrupole_splitting_mm_per_s": 0.33, "Vzz_1e21_V_per_m2": 2.13, "asymmetry": 0, "Vzz_axis": "along c"}}}, "structure": {"cell": {"a": 5.199, "c": 4.993}, "sites": [["Na", "2d", "1/3", "2/3", 0.357], ["Li", "1a", 0, 0, 0], ["Ir", "1b", 0, 0, 0.5], ["H", "6i", 0.1496, 0.8504, 0.6986]], "relaxed_in": "r²SCAN", "starting_structure": "a calculated one from the Alexandria database"}, "ground_state": {"method": "r²SCAN", "program": "dft", "energy_above_hull_meV_per_atom": 0, "magnetic_order": "none"}, "notes_on_the_results": {"notes": ["The parameters are for atoms at rest. Velocities are for the γ ray of 73 keV. The splitting has the sign of eQVzz, for the ground level's tabulated quadrupole moment Q of +751 mb (Stone, IAEA, INDC(NDS)-0833, 2021).", "By Löwdin's projections in the DFT code, Ir's d orbitals hold 8.19 electrons, and dxy + dx²−y² − (dxz + dyz)/2 − dz² is +0.07, with z along the axis of Vzz. These counts move charge from anions to cations, so they compare only between sites with like neighbours, and to about 0.03 electron. A positive imbalance makes Vzz more positive, but uneven p orbitals, which aren't counted, often outweigh it.", "The isomer shift is against Ir metal, from the density at the nucleus by a straight line that is fitted to the measured shifts of 7 sites. So few sites make the known error itself unsure, and five of them are complex ions, which we calculated in salts of our own choice."]}, "run_times": {"this_property": ["r²SCAN single point with electric field gradients (10 atoms, 384 k-points): 15 s on 4 vCPUs (Intel Xeon).", "r²SCAN single point (10 atoms, 384 k-points): 11 s on 4 vCPUs (Intel Xeon).", "Together these used 1.7 vCPU-minutes."]}}